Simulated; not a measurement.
{"formula": "Lu2O3", "space_group": "R-3c", "property": "Bader charges", "method": {"name": "r²SCAN, with Bader's analysis of the density", "program": "our DFT code", "known_error": "In our tests on over 100 crystals, our DFT code's and VASP's mean charges of an element differed by 0.01 e in the median, and by about 0.3 e at most, in perchlorates, where our DFT code's match a calculation with all the electrons."}, "notes": ["A Bader charge is not an oxidation state: in a salt it's usually smaller, and in an alloy it also counts how the atoms share the space.", "Our own script averages the atoms' charges, and gives any maximum of the density on a bond between two like atoms of a non-metal or metalloid to those atoms.", "The remaining notes are on the crystal's structure and ground state.", "The gap in r²SCAN is typically 20 to 30% too narrow, by our tests."], "caution": "The crystal's structure or ground state is in some doubt; see the notes after the results.", "structure": {"cell": {"a": 5.631, "c": 14.852}, "sites": [["Lu", "12c", 0, 0, 0.1426], ["O", "18e", 0.2946, 0, 0.25]], "relaxed_in": "r²SCAN", "starting_structure": "a calculated one from the Alexandria database"}, "values": {"mean_charges_e": {"Lu": 2.18, "O": -1.45}, "mean_basin_volumes_Å3": {"Lu": 12.2, "O": 14.6}}, "ground_state": {"method": "r²SCAN", "program": "our DFT code", "energy_above_hull_meV_per_atom": 44, "magnetic_order": "none"}, "notes_on_the_results": {"notes": ["The remaining notes are on the crystal's structure and ground state.", "The crystal lies 44 meV per atom above another structure of this formula, a measured one (COD 1537844) in space group Ia-3."]}, "run_times": {"this_property": ["Our DFT code, r²SCAN single point with Bader charges (10 atoms, 7×7×7 k-mesh): 13 s on 4 vCPUs (AMD EPYC)."]}}